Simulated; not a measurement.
{"formula": "Mn3Sb2", "space_group": "R-3m", "property": "magnetic ground state among collinear orders", "method": {"name": "r²SCAN", "program": "dft", "known_error": "On metals of V to Ni other than oxides and halides in our tests, it told rightly whether a magnet has a net moment or is an antiferromagnet in 82 of 96, made strong magnets' net moments 14% too large on average, and gave moments to 13 of 22 that have no magnetic order. Its competing phases and elements may have used any of our builds. Put on one zero, their energies agreed within 0.13 meV per atom in nine of ten, but about one magnetic run in fifty ended in another state."}, "notes": ["The moments are spins alone, and a site's is that within a sphere whose radius is about 0.4 of its atom's shortest bond.", "The values with spin–orbit coupling rest on a further run, with no atom moved and the spins started along c. All the others leave it out.", "Plain r²SCAN's moments in the antiferromagnetic metals that we tested were about right where the measured ones are large, but 1 to 2 μB too high where those are about 2 μB or less. Plain r²SCAN also gives moments, small or large, to many metals that have no magnetic order.", "r²SCAN's large moments on Mn made several metals' volumes over 5% too large in our tests."], "caution": "Some of these results are doubtful; see the notes after them.", "structure": {"cell": {"a": 5.726, "c": 20.646}, "sites": [["Mn", "18h", 0.1638, 0.8362, 0.4424], ["Sb", "6c", 0, 0, 0.1119], ["Sb", "6c", 0, 0, 0.3316]], "relaxed_in": "r²SCAN", "starting_structure": "a calculated one from the Alexandria database"}, "values": {"magnetic_order": "antiferromagnetic", "kind_of_order_is_decided_in_this_method": true, "net_moment_μB_per_formula_unit": 0.0, "site_moments_μB": {"Mn": [3.83, -3.83, 3.74, -3.74]}, "with_spin_orbit": {"sizes_of_spin_moments_μB": {"Mn": 3.77}}, "without_it_on_the_same_k_points": {"sizes_of_spin_moments_μB": {"Mn": 3.77}}, "list_of_orders": [{"order": "the ground state's order (spins opposed in 2/3 of the Mn–Mn pairs at 2.83 Å, 2/3 at 2.94 Å and all at 4.41 Å)", "energy_meV_per_magnetic_atom": -19.0}, {"order": "spins opposed in 1/3 of the Mn–Mn pairs at 2.83 Å, 1/3 at 2.94 Å and 1/3 at 4.41 Å", "energy_meV_per_magnetic_atom": -2.9}, {"order": "parallel spins", "energy_meV_per_magnetic_atom": 0}, {"order": "spins opposed in 2/3 of the Mn–Mn pairs at 2.83 Å, 2/3 at 2.94 Å and none at 4.41 Å", "energy_meV_per_magnetic_atom": 0.4}, {"order": "spins opposed in all of the Mn–Mn pairs at 2.83 Å, 2/3 at 2.94 Å and 1/3 at 4.41 Å", "energy_meV_per_magnetic_atom": 5.6}]}, "ground_state": {"method": "r²SCAN", "program": "dft", "energy_above_hull_meV_per_atom": 89}, "notes_on_the_results": {"notes": ["By their coarse meshes of k-points, the list's energies can be several meV off.", "Another structure of this formula, one built by analogy with a form of Mn₃As₂, in space group C2/m, lies 41 meV per atom below the crystal.", "Spins are opposed in 2/3 of the Mn–Mn pairs at 2.81 Å and in 2/3 at 2.88 Å.", "This is the lowest state found from 16 collinear starts. The list's distances and energies, per Mn, are from rougher runs with fewer k-points, on the structure relaxed from parallel spins. With the two compared states relaxed and with the full k-points, this state lies 41 meV per Mn below parallel spins. The list leaves out further states, from +4.7 up.", "By our own fit to the orders' energies, the couplings compete. So a non-collinear order, which this search leaves out, is likely to be lower.", "In its magnetic order, a distortion strains the crystal by up to 2.9% and shifts atoms by up to 0.04 Å, which is averaged out in the structure that is given."]}}